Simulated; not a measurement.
{"formula": "Ca2Pd4Ga3", "space_group": "Cmce", "property": "plasma frequency and Fermi velocity", "method": {"name": "r²SCAN", "program": "The DFT code and BoltzTraP2 26.3.1", "known_error": "In our tests on 28 metals, its plasma frequencies missed the measured ones by 13% in the median and were mostly too high, most of all in the magnets Fe and FeSn, at 1.7 and 2.6 times the measured."}, "notes": ["BoltzTraP2 interpolated the bands from 1994 irreducible k-points. The sums over the Fermi surface are at 300 K, without spin–orbit coupling. The plasma frequency is Drude's, unscreened. All electrons are taken to have one mean free path λ, which isn't calculated. Correlations that make electrons heavier are left out."], "structure": {"cell": {"a": 5.633, "b": 15.153, "c": 7.559}, "sites": [["Ca", "8f", 0, 0.1073, 0.4141], ["Pd", "8e", 0.25, 0.4363, 0.25], ["Pd", "8f", 0, 0.1816, 0.0178], ["Ga", "4a", 0, 0, 0], ["Ga", "8e", 0.25, 0.2688, 0.25]], "relaxed_in": "r²SCAN", "starting_structure": "a calculated one from the Open Quantum Materials Database"}, "values": {"plasma_frequency_eV": 3.63, "rms_fermi_velocity_1e5_m_per_s": 4.87, "resistivity_times_mean_free_path_1e-16_ohm_m2": 19.6, "lowest_plasma_frequency_eV": 3.26, "highest_plasma_frequency_eV": 3.86, "resistivity_times_mean_free_path_along_best_axis_1e-16_ohm_m2": 17.1, "resistivity_times_mean_free_path_along_worst_axis_1e-16_ohm_m2": 22.9}, "ground_state": {"method": "r²SCAN", "program": "dft", "energy_above_hull_meV_per_atom": 5, "magnetic_order": "none"}, "notes_on_the_results": {"notes": ["The plasma frequency is 3.86 eV along c, 3.74 along a and 3.26 along b, with a root mean square of 3.63. On their own k-mesh, these sums have 0.38 states per eV and atom at the Fermi level.", "The resistivity times λ is 17.1 × 10⁻¹⁶ Ω m² along c, 19.6 along a and 22.9 along b, with a harmonic mean of 19.6."]}, "run_times": {"this_property": ["r²SCAN single point with band energies, 11 runs (18 atoms, 160 k-points): from 9 s (bands at 50 k-points) to 2.6 min (bands at 793 k-points) on 16 vCPUs, summing to 13 min.", "BoltzTraP2, band interpolation and Boltzmann transport, 5 runs (18 atoms, 7 bands): from 4 s (285 irreducible k-points) to 33 s (1,994 irreducible k-points) on 4 vCPUs, summing to 61 s.", "Together these used 3.4 vCPU-hours."]}}